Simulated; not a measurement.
{"series": "Scattering at ScAl(110), with roughness on the atoms' scale", "what_changes": "the roughness", "about": "These values are gathered from the members' own records, and the series may have further members that aren't given here. A pair of members is compared in the methods that have both. The methods disagree on it if two put it in opposite orders, each by more than any stated margin, and it's otherwise too close to tell if one is within that margin. Signs are counted likewise. A percentage is null where the mean size is within the margin. Agreement between methods doesn't show that they're right.", "quantities": [{"quantity": "drift_lost", "methods_and_checks": ["Plane-wave PAW DFT in the DFT code gave the probabilities with which the face reflects each Bloch state at the Fermi level of a half-infinite crystal into each other one. Boltzmann's equation then gave what that costs a current along the face, with the crystal's own band velocities and one mean free path for all states. Nothing is fitted. Structures were relaxed in r²SCAN (with rVV10 under a sheet), in cells about 1 nm wide, but for steps and ordered layers. A learned potential first relaxed any defects and roughness, and annealed or melted any cover that was laid at random, which may have ordered. All methods share those structures. Faces and their endings were chosen by their geometry, and not by their energies. drift_lost is 0 for a face that keeps every electron's velocity along it, and 1 for a diffuse one, and it passes 1 where electrons are turned back. One minus it is the specularity that gives a thick film the same resistivity under Fuchs' boundary condition on this crystal's own Fermi surface. That isn't the one that the free-electron formula would fit, nor the share that keeps its wavevector. The added resistivity times the thickness is for one such face on a film that is much thicker than the mean free path, and doesn't depend on that path. Both are means over the current's directions in the face, unless one is named. A point defect's cross-section is the rise in drift_lost over the flat bare face's, times the area for each defect. The atoms are frozen. Left out are roughness on scales beyond the cell, any conduction by surface states or by a covering layer itself, collisions while an electron lingers at the face, and a thin film's own quantised bands. This method missed its lab check. The main method differed from 14 measured rises in resistivity of thin single-crystal films, of 6 elemental metals, by a factor of 1.8 on average (all too low), with a guessed roughness or cover and the other face diffuse. In the one magnet it was over fourfold too low. It differed from 12 measured effects of covering or roughening a face by a factor of 2.0 on average, and on differences between one metal's covers did hardly better than predicting none. Nearly all of those measurements are from one laboratory. No compound has a firm check. Earlier calculations of scattering at faces missed too. For adsorbates in eight small cells, a cutoff of 570 eV, a thicker slab and a denser self-consistent mesh each moved drift_lost by at most 1.5%, four times the summed k-points by at most 3% (but one bare face's by 7%), and a deeper and finer relaxation by at most 6%. Cells 1.5 times as wide moved it by at most 3% for four rough faces and by +13% for an oxidised one, and raised four lone adsorbates' cross-sections by 0 to 23%. A smearing of 0.2 eV can itself change a face's reflections. Quantum wave packets, in tight-binding models fitted to DFT, were run on wide unrelaxed films 4 to 10 nm thick, with a lifetime of 15 fs. Their rise over the bulk's resistivity was the following multiple of this model's for the same finite film: 1.07 to 1.4 for rough Cu(111) and Cu(100), 1.4 to 1.6 for rough Rh(111), 1.6 to 2.4 for rough Mo(100), 0.8 to 0.9 for flat Cu(111), 1.2 to 1.3 for flat Rh(111), and 1.6 to 1.9 for flat Mo(100). On flat Cu(100) they gave a rise of 2 to 4%, where this model gives under 0.5%."], "members": [{"member": "flat and bare", "note": "In this cell the flat bare face is reconstructed, with its outermost atoms 0.30 Å rms off the crystal's period. It may differ in another cell or when warm.", "r²SCAN": 0.042, "PBEsol": 0.045, "LAK": 0.039}, {"member": "half of a further layer, on random sites", "note": "A whole layer of the conductor is 2.38 Å thick. In this cell the flat bare face is reconstructed, with its outermost atoms 0.30 Å rms off the crystal's period. It may differ in another cell or when warm. Its two samples' drift_lost differs by 0.22.", "r²SCAN": 0.546, "PBEsol": 0.566, "LAK": 0.539}, {"member": "half of a further layer, as a strip between two straight steps", "note": "A whole layer of the conductor is 2.38 Å thick. Its steps are about 14.3 Å apart. In this cell the flat bare face is unreconstructed, though in a wider one it reconstructs, and its drift_lost in r²SCAN is then 0.04 at the Fermi level.", "r²SCAN": 0.38, "PBEsol": 0.406, "LAK": 0.379}], "agreement": {"margin": 0.02, "all methods": {"on_each_member's_sign": {"agree": 3, "disagree": 0}, "on_each_pair's_order": {"agree": 3, "disagree": 0}}, "PBEsol against r²SCAN": {"on_each_member's_sign": {"agree": 3, "disagree": 0}, "on_each_pair's_order": {"agree": 3, "disagree": 0}, "mean_difference": 0.0163, "mean_absolute_difference_as_percent_of_the_mean_size": 5.1, "mean_absolute_difference_in_changes_between_members_as_percent_of_their_mean_size": 4.6}, "LAK against r²SCAN": {"on_each_member's_sign": {"agree": 3, "disagree": 0}, "on_each_pair's_order": {"agree": 3, "disagree": 0}, "mean_difference": -0.00367, "mean_absolute_difference_as_percent_of_the_mean_size": 1.1, "mean_absolute_difference_in_changes_between_members_as_percent_of_their_mean_size": 1.2}}}]}